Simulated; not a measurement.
{"layers_of": "N(CH3)2", "formula": "C2H6N", "series": "Only the coverage changes.", "face": "CoSi₂(111)", "about": "Part of a network of reactions for the thermal atomic layer deposition of CoSi2 on itself. The slab was cut from the crystal at rev-vdW-DF2's lattice (a = 5.349 Å), and is 10.7 Å thick, with its lowest 50% of atoms held and Si outermost. In rev-vdW-DF2 it had the lowest surface energy of 18 endings of 9 low-index faces that aren't polar, each in its smallest cell, at chemical potentials midway between those of the film's equilibria with its two neighbouring solids. In rev-vdW-DF2's tests of this slab with Cl, CO and an adatom, a finer k-mesh than the energies' moved an energy of adsorption by up to 0.02 eV (1.6%), a wider cell (where the site was the same) by 0.01 eV (1.2%), and more held layers by 0.09 eV (7.5%), where the percentages are of those energies' mean size.", "method": "Plane-wave PAW DFT in our DFT code. rev-vdW-DF2 made the structures and vibrations, from starts that learned potentials proposed, and r²SCAN+rVV10, optB88-vdW and RPBE are single points on those structures. optB88-vdW is close kin to rev-vdW-DF2, so their agreement shows little. RPBE has no dispersion, so it binds large fragments too weakly, to the slab and to each other. A star marks what is adsorbed. Energies are electronic, with no zero-point energy unless they say so. PET-MAD ran with D3 dispersion. The slab is Co36Si72, with its lowest 54 atoms held, in a cell of 1.12 nm² by 30 Å, with a dipole correction. Its k-mesh is 2×2 shifted for structures and 3×3 shifted for energies, which are extrapolated from a Gaussian smearing of 0.2 eV. Each energy had a search for lower electronic states. rev-vdW-DF2's also tested for a magnet, and the other methods have spin only where it found one. Each layer is the lowest that was found with every copy whole and touching the slab, and with no atom of the slab over about 1.8 Å from its site. It has to repeat with the cell, so an order that doesn't fit is missed. Copies may not come within bonding distance, of about 1.25 single bonds, except by metal, Si or B atoms, or as bare P. Nothing here tests a layer against breaking up, or against a compound of the film.", "known_errors": ["Against 9 binding energies of H, O and small molecules on Ru, Rh and Ir, derived from measurements, the mean absolute error was 0.33 eV (29% of the mean size) in rev-vdW-DF2, 0.49 (43%) in r²SCAN+rVV10, 0.33 (29%) in optB88-vdW and 0.29 (25%) in RPBE. In rev-vdW-DF2, all of them were too strong. RPBE's error is mostly that of NH₃ and two alkanes, which it binds too weakly or not at all. In rev-vdW-DF2, 7 differences between them of over 0.2 eV (0.61 on average) were 25% off, and 100% had the right sign. So rev-vdW-DF2 missed our pass mark (0.2 eV and 25%, with differences under 50% off and 85% right in sign). Trends between faces are barely tested. No measured case had a halogen, a precursor or a large ligand, or was on Mo or a compound.", "Against the 7 densest layers seen in vacuum on Ru and Rh, the mean absolute error was 0.10 of a layer (17% of the mean size) in rev-vdW-DF2, 0.14 (23%) in r²SCAN+rVV10, 0.10 (17%) in optB88-vdW and 0.08 (14%) in RPBE. Ours end where one more molecule binds by under 30 kT, partly at assumed temperatures, and Cl's and Br's were 56% and 31% too dense in rev-vdW-DF2, though slow sticking may limit the measured ones. Against 2 measured falls of binding with coverage on Ru, the mean absolute error was 0.18 eV (41% of the mean size) in rev-vdW-DF2, 0.15 (34%) in r²SCAN+rVV10, 0.18 (40%) in optB88-vdW and 0.07 (16%) in RPBE. So rev-vdW-DF2 met our pass mark (20% in the layers, and 0.2 eV and 50% in the falls). No measured case was of a large ligand, or on Mo or a compound.", "For 42 random fragments and faces, a search twice as long from another seed differed by 0.010 eV a copy on average over 216 counts (4% of their mean change with coverage), and 0.24 at worst, where no atom of the slab had moved by over 0.8 Å. Where one had, it was 0.037 eV a copy on average over 69 counts (11% of their mean change with coverage), and 0.23 at worst.", "In 54 random cases with no spin in the narrower cells, VASP's r²SCAN+rVV10 gave the changes in a copy's mean energy with coverage within 0.011 eV of this program's on average (2.4% of their mean size), and 0.05 eV at worst."], "search": "At each count the learned potential PET-MAD began 48 to 112 relaxations, of ordered and random arrangements and of changes to the lowest. Another learned potential also ranked the lowest, with short anneals. DFT relaxed up to 4 of each count, and a lower one may exist.", "reaction": "2 CH4(g) + NH3(g) → N(CH3)2* + 2.5 H2(g)", "how_to_read": "A further copy's energy is the mean for those added since the row before. Structures have z from the clean slab's highest atom, and leave out H. Distances between copies leave out H.", "clean_face_in_rev-vdW-DF2": {"sides_Å": [[11.35, 0.0], [-5.67, 9.83]], "repeats_of_its_smallest_cell": 9, "work_function_eV": 5.15, "highest_atoms_Å": "Si 0.03 2.17 -1.44; Si -1.86 5.44 -1.44; Si -3.75 8.72 -1.44; Si 3.81 2.17 -1.44; Si 1.92 5.44 -1.44; Si 0.03 8.72 -1.44; Si 7.59 2.17 -1.44; Si 5.70 5.44 -1.44; Si 3.81 8.72 -1.44; Co 1.92 1.08 -0.68; Co 0.03 4.35 -0.68; Co -1.86 7.63 -0.68; Co 5.70 1.08 -0.68; Co 3.81 4.35 -0.68; Co 1.92 7.63 -0.68; Co 9.48 1.08 -0.68; Co 7.59 4.35 -0.68; Co 5.70 7.63 -0.68; Si 11.37 -0.01 0.00; Si 9.48 3.26 0.00; Si 7.59 6.54 0.00; Si 3.80 -0.01 0.00; Si 1.91 3.26 0.00; Si 0.02 6.54 0.00; Si 7.59 -0.01 0.00; Si 5.70 3.26 0.00; Si 3.80 6.54 0.00"}, "layers": [{"copies": 1, "per_nm²": 0.9, "each_further_copy_eV": {"rev-vdW-DF2": 0.95, "r²SCAN+rVV10": 1.0, "optB88-vdW": 0.93, "RPBE": 2.14, "range": "1.21 eV, 96% of their mean size (0.07 eV without RPBE)", "signs": "agree"}, "in_rev-vdW-DF2": {"copies_by_their_bonds": {"N to 1 Co and 1 Si": 1}, "bonds_to_the_slab_Å": {"N–Co": "2.15", "N–Si": "1.82"}, "mean_bader_charge_e": -0.63, "work_function_eV": 4.46, "largest_move_of_a_slab_atom_Å": 0.26, "structure_Å": "C 6.13 11.45 2.29; N 6.63 10.36 1.42; C 7.32 9.39 2.29"}}, {"copies": 2, "per_nm²": 1.8, "each_further_copy_eV": {"rev-vdW-DF2": 1.05, "r²SCAN+rVV10": 1.11, "optB88-vdW": 1.02, "RPBE": 2.27, "range": "1.25 eV, 92% of their mean size (0.09 eV without RPBE)", "signs": "agree"}, "mean_of_all_copies_eV": {"rev-vdW-DF2": 1.0, "r²SCAN+rVV10": 1.05, "optB88-vdW": 0.97, "RPBE": 2.2}, "in_rev-vdW-DF2": {"copies_by_their_bonds": {"N to 1 Co and 1 Si": 2}, "bonds_to_the_slab_Å": {"N–Co": "2.14", "N–Si": "1.82"}, "to_the_nearest_other_copy_Å": "4.63", "mean_bader_charge_e": -0.65, "work_function_eV": 3.93, "largest_move_of_a_slab_atom_Å": 0.25, "structure_Å": "C 5.93 -0.43 2.27; N 6.62 0.55 1.41; C 7.12 1.63 2.27; C 5.94 6.11 2.28; N 6.63 7.09 1.42; C 7.13 8.17 2.28"}}, {"copies": 3, "per_nm²": 2.7, "each_further_copy_eV": {"rev-vdW-DF2": 1.12, "r²SCAN+rVV10": 1.18, "optB88-vdW": 1.08, "RPBE": 2.37, "range": "1.29 eV, 90% of their mean size (0.10 eV without RPBE)", "signs": "agree"}, "mean_of_all_copies_eV": {"rev-vdW-DF2": 1.04, "r²SCAN+rVV10": 1.09, "optB88-vdW": 1.01, "RPBE": 2.26}, "in_rev-vdW-DF2": {"copies_by_their_bonds": {"N to 1 Co and 1 Si": 3}, "bonds_to_the_slab_Å": {"N–Co": "2.14", "N–Si": "1.82"}, "to_the_nearest_other_copy_Å": "4.65", "mean_bader_charge_e": -0.67, "work_function_eV": 3.5, "largest_move_of_a_slab_atom_Å": 0.23, "structure_Å": "C 10.89 1.64 2.26; N 10.39 0.55 1.40; C 9.70 -0.42 2.26; C -0.46 8.19 2.26; N -0.96 7.10 1.40; C -1.65 6.13 2.26; C 5.21 4.91 2.26; N 4.72 3.83 1.40; C 4.02 2.86 2.26"}}, {"copies": 4, "per_nm²": 3.6, "each_further_copy_eV": {"rev-vdW-DF2": 1.22, "r²SCAN+rVV10": 1.25, "optB88-vdW": 1.15, "RPBE": 2.76, "range": "1.61 eV, 101% of their mean size (0.10 eV without RPBE)", "signs": "agree"}, "mean_of_all_copies_eV": {"rev-vdW-DF2": 1.08, "r²SCAN+rVV10": 1.13, "optB88-vdW": 1.04, "RPBE": 2.39}, "in_rev-vdW-DF2": {"copies_by_their_bonds": {"N to 1 Co and 1 Si": 4}, "bonds_to_the_slab_Å": {"N–Co": "2.17 to 2.22", "N–Si": "1.82 to 1.83"}, "to_the_nearest_other_copy_Å": "3.54 to 3.82", "mean_bader_charge_e": -0.67, "work_function_eV": 3.21, "largest_move_of_a_slab_atom_Å": 0.23, "structure_Å": "C 5.27 4.86 2.28; N 4.72 3.81 1.41; C 4.04 2.82 2.26; C 10.98 1.62 2.23; N 10.46 0.54 1.38; C 9.78 -0.43 2.24; C -2.31 6.01 2.26; N -2.90 7.04 1.39; C -3.41 8.12 2.25; C 0.49 8.18 2.26; N 0.97 7.08 1.42; C 1.67 6.11 2.28"}}, {"copies": 5, "per_nm²": 4.5, "each_further_copy_eV": {"rev-vdW-DF2": 1.8, "r²SCAN+rVV10": 2.03, "optB88-vdW": 1.64, "RPBE": 3.35, "range": "1.71 eV, 78% of their mean size (0.39 eV without RPBE)", "signs": "agree"}, "mean_of_all_copies_eV": {"rev-vdW-DF2": 1.23, "r²SCAN+rVV10": 1.31, "optB88-vdW": 1.16, "RPBE": 2.58}, "in_rev-vdW-DF2": {"copies_by_their_bonds": {"N to 1 Co and 1 Si": 4, "N to 1 Si": 1}, "bonds_to_the_slab_Å": {"N–Co": "2.17 to 2.23", "N–Si": "1.78 to 1.84"}, "to_the_nearest_other_copy_Å": "3.06 to 3.47", "mean_bader_charge_e": -0.69, "work_function_eV": 3.19, "largest_move_of_a_slab_atom_Å": 0.39, "structure_Å": "C 9.14 4.82 2.22; N 8.61 3.74 1.38; C 8.04 2.71 2.25; C 3.33 8.27 2.24; N 2.80 7.20 1.39; C 2.03 6.28 2.23; C 5.29 4.97 2.24; N 4.69 3.90 1.43; C 3.85 3.09 2.31; C 0.29 1.63 2.23; N 0.82 0.52 1.42; C 1.31 -0.50 2.34; C -0.29 10.19 2.76; N -1.23 9.40 2.00; C -1.55 8.19 2.73"}}, {"copies": 6, "per_nm²": 5.4, "each_further_copy_eV": {"rev-vdW-DF2": 2.56, "r²SCAN+rVV10": 2.75, "optB88-vdW": 2.38, "RPBE": 4.38, "range": "2.00 eV, 66% of their mean size (0.37 eV without RPBE)", "signs": "agree"}, "mean_of_all_copies_eV": {"rev-vdW-DF2": 1.45, "r²SCAN+rVV10": 1.55, "optB88-vdW": 1.36, "RPBE": 2.88}, "in_rev-vdW-DF2": {"copies_by_their_bonds": {"N to 1 Si": 3, "N to 1 Co and 1 Si": 3}, "bonds_to_the_slab_Å": {"N–Co": "2.19", "N–Si": "1.78 to 1.82"}, "to_the_nearest_other_copy_Å": "2.96", "mean_bader_charge_e": -0.7, "work_function_eV": 3.3, "largest_move_of_a_slab_atom_Å": 0.29, "structure_Å": "C 4.64 3.66 2.89; N 5.41 2.84 1.97; C 5.88 1.65 2.66; C 0.86 3.66 2.89; N 1.63 2.84 1.97; C 2.09 1.65 2.66; C -2.92 3.66 2.89; N -2.16 2.84 1.97; C -1.69 1.65 2.65; C 3.25 8.34 2.14; N 2.85 7.18 1.36; C 2.22 6.21 2.25; C -0.54 8.34 2.14; N -0.94 7.18 1.36; C -1.56 6.21 2.25; C -4.32 8.34 2.14; N -4.72 7.18 1.36; C -5.34 6.21 2.25"}}, {"copies": 7, "per_nm²": 6.3, "mean_of_all_copies_eV": {"rev-vdW-DF2": 1.87, "r²SCAN+rVV10": 1.92, "optB88-vdW": 1.81, "RPBE": 3.37}, "in_rev-vdW-DF2": {"copies_by_their_bonds": {"N to 1 Si": 7}, "bonds_to_the_slab_Å": {"N–Si": "1.73 to 1.79"}, "to_the_nearest_other_copy_Å": "2.94 to 3.06", "mean_bader_charge_e": -0.75, "work_function_eV": 3.48, "largest_move_of_a_slab_atom_Å": 0.99, "structure_Å": "C 4.79 0.17 2.18; N 3.48 0.57 1.69; C 2.54 0.88 2.74; C 4.58 10.38 3.03; N 5.17 9.91 1.78; C 6.08 8.80 2.04; C 7.66 2.14 2.04; N 8.44 3.31 1.68; C 8.72 4.14 2.83; C 5.93 5.39 1.99; N 5.33 4.10 1.70; C 5.05 3.35 2.91; C 3.48 6.89 3.04; N 2.83 7.34 1.82; C 2.15 8.60 2.09; C 0.15 3.22 2.53; N 1.20 3.72 1.71; C 2.23 4.25 2.54; C -0.12 6.66 2.77; N -1.15 6.90 1.79; C -2.38 7.31 2.45"}}, {"copies": 8, "per_nm²": 7.2, "mean_of_all_copies_eV": {"rev-vdW-DF2": 2.47, "r²SCAN+rVV10": 2.63, "optB88-vdW": 2.38, "RPBE": 4.06}, "in_rev-vdW-DF2": {"copies_by_their_bonds": {"N to 1 Si": 5, "N to 1 Co and 1 Si": 3}, "bonds_to_the_slab_Å": {"N–Co": "2.13 to 2.16", "N–Si": "1.78 to 1.87"}, "to_the_nearest_other_copy_Å": "2.74 to 2.90", "mean_bader_charge_e": -0.72, "work_function_eV": 3.16, "largest_move_of_a_slab_atom_Å": 1.09, "structure_Å": "C 12.49 -0.95 2.21; N 11.35 -0.81 1.36; C 10.29 -0.37 2.24; C 5.00 4.21 2.51; N 5.45 2.99 1.91; C 5.54 2.01 2.95; C 0.13 7.75 2.06; N -0.66 6.75 1.36; C -0.97 5.67 2.28; C 3.74 -0.53 3.06; N 3.65 0.25 1.84; C 2.90 1.47 2.05; C 7.70 6.42 3.97; N 7.65 5.78 2.66; C 7.98 4.40 2.94; C 1.83 4.40 1.82; N 0.98 3.50 1.06; C 0.13 2.69 1.93; C 8.13 1.66 1.98; N 7.61 0.33 1.83; C 7.65 -0.35 3.13; C 4.66 6.70 3.64; N 3.44 6.64 2.85; C 2.40 6.39 3.85"}}, {"copies": 9, "per_nm²": 8.1, "mean_of_all_copies_eV": {"rev-vdW-DF2": 3.01, "r²SCAN+rVV10": 3.2, "optB88-vdW": 2.94, "RPBE": 4.65}, "in_rev-vdW-DF2": {"copies_by_their_bonds": {"N to 1 Si": 5, "N to 1 Co and 1 Si": 3, "C to 1 Co; H to 1 Co; N to 1 Si": 1}, "bonds_to_the_slab_Å": {"C–Co": "2.22", "H–Co": "1.66", "N–Co": "2.13 to 2.27", "N–Si": "1.77 to 1.88"}, "to_the_nearest_other_copy_Å": "2.64 to 2.80", "mean_bader_charge_e": -0.72, "work_function_eV": 3.13, "largest_move_of_a_slab_atom_Å": 1.69, "structure_Å": "C 5.97 5.92 1.75; N 6.70 6.99 1.13; C 7.34 7.55 2.31; C 7.01 -1.53 3.89; N 7.54 -0.50 3.03; C 8.41 0.30 3.85; C -2.42 4.64 1.58; N -1.43 3.72 1.04; C -1.01 2.71 2.00; C 5.02 0.92 3.56; N 4.30 -0.21 3.01; C 3.48 -0.64 4.14; C 2.79 6.04 2.14; N 3.30 7.06 1.26; C 4.06 8.03 2.03; C 1.77 2.81 3.32; N 2.17 3.10 1.94; C 3.59 2.99 1.98; C 0.10 0.24 3.08; N 0.41 0.23 1.67; C 1.79 0.35 1.35; C 0.33 5.16 3.11; N -0.25 6.21 2.34; C -1.24 6.76 3.20; C 5.94 3.77 3.29; N 6.24 3.21 1.95; C 7.40 2.41 2.18"}}], "denser_layers": "The search stopped once further copies bound over 3.5 eV more weakly than a lone one on PET-MAD. Beyond 7 in the cell further copies bind over 3.5 eV more weakly than a lone one in rev-vdW-DF2, so those rows are forced packings. A real layer may saturate well before that, or take up more by rebuilding the face further.", "lower_structures": ["In rev-vdW-DF2, with 8 in the cell, a start in which one of the slab's atoms left its site ended 0.13 eV a cell lower, so that layer is at best metastable."], "whether_the_methods_agree_on_further_copies": {"margin_eV": 0.05, "on_each_member's_sign": {"agree": 6, "disagree": 0}, "on_each_pair's_order": {"agree": 15, "disagree": 0}}, "doubts": ["Some of these results are doubtful; see the notes after them."], "notes_on_the_results": {"doubts": ["With 7, 8, 9 in the cell, atoms of the slab move by up to 1.7 Å, which the listed structures don't show. So those energies include a lifting of atoms or a rebuilding of the face, which wasn't searched for itself. They can lie several eV a cell above the lowest, so no further copy's energy is listed between such a row and the next.", "With 7 in the cell, the slab's top atoms have slid sideways together, by up to 0.9 Å. Whether a thicker slab would do so wasn't tested."]}, "run_times": ["a search for a fragment's layers with the learned potential PET-MAD (189 atoms): 5,840 s on 16 vCPUs (AMD EPYC).", "anneals by molecular dynamics, and relaxations with a learned potential, and not DFT, 9 runs (117 to 189 atoms): 44 to 142 s each on one shared H100.", "relaxations with a learned potential, and not DFT, 9 runs (117 to 189 atoms): 1 to 3 s each on one shared H100.", "rev-vdW-DF2 relaxation of a slab in our DFT code, 38 runs (108 to 189 atoms): 32 to 398 s each on 16 vCPUs (AMD EPYC, Intel Xeon).", "rev-vdW-DF2 single point on a slab in our DFT code, with a search for lower electronic states, 11 runs (108 to 189 atoms): 27 to 614 s each on 16 vCPUs (AMD EPYC, Intel Xeon).", "r²SCAN+rVV10 single point on a slab in our DFT code, with a search for lower electronic states, 10 runs (108 to 189 atoms): 159 to 334 s each on 16 vCPUs (AMD EPYC).", "optB88-vdW single point on a slab in our DFT code, with a search for lower electronic states, 10 runs (108 to 189 atoms): 43 to 80 s each on 16 vCPUs (AMD EPYC).", "RPBE single point on a slab in our DFT code, with a search for lower electronic states, 10 runs (108 to 189 atoms): 38 to 79 s each on 16 vCPUs (AMD EPYC)."]}